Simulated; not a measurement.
{"formula": "Cd3ZnS4", "space_group": "P-43m", "property": "vacancy", "of": {"defect": "S vacancy", "charge": 0}, "method": {"name": "r²SCAN supercell, relaxed in a fixed cell", "program": "dft", "known_error": "In 25 pure metals the vacancy's energy was 0.3 eV from the measured one on average and up to 1.1 eV off, and five vacancies other than O's in compounds with a gap were 0.2 to 1.1 eV too low; no alloy or metallic compound was checked, and of magnetic compounds only two oxides, whose O vacancies were 0.3 and 0.9 eV too high."}, "notes": ["It is in a supercell of 64 atoms that repeats every 11.5 Å.", "In the compound the chemical potential of S is at most its element's, and wherever it is lower, the vacancy costs less by as much.", "Only the neutral defect was calculated, though in a crystal with a gap a charged one may cost less.", "The remaining notes are on the crystal's structure and ground state.", "The gap in r²SCAN is typically 20 to 30% too narrow, by our tests."], "structure": {"cell": {"a": 5.753}, "sites": [["Cd", "3c", 0, 0.5, 0.5], ["Zn", "1a", 0, 0, 0], ["S", "4e", 0.2365, 0.2365, 0.2365]], "relaxed_in": "r²SCAN", "starting_structure": "a calculated one from the Materials Project"}, "values": {"formation_energy_with_its_atom_put_in_its_element_eV": 2.76, "the_same_with_no_atom_moved_eV": 3.86, "element_as": "orthorhombic S₈ (space group Fddd)", "change_of_net_moment_muB": 0.0}, "ground_state": {"method": "r²SCAN", "program": "dft", "energy_above_hull_meV_per_atom": 13, "magnetic_order": "none"}, "notes_on_the_results": {"notes": ["Relaxing moves the nearest atoms: 1 Zn by 0.64 Å outwards; 3 Cd by 0.54 Å inwards. The distances that shorten by 0.4 Å or more, to under 3.6 Å, are 3 Cd–Cd from 4.07 to 3.05 Å.", "The crystal's gap in r²SCAN is 1.74 eV, and the vacancy leaves no level deep in it, and no free electrons or holes. Its filled levels lie in the valence band or near it, so any electrons that it frees lie that low, which doesn't rule out a deep donor.", "A learned potential (PET-OMat) gave DFT its first guess, and found no other low minimum by pushing the atoms around this vacancy. From the undistorted crystal, DFT reached the same energy."]}, "run_times": {"this_property": ["The learned potential PET-OMat, relaxations of a supercell with a vacancy (63 atoms, 1 defect position): 27 s on 16 vCPUs (Intel Xeon).", "r²SCAN relaxation in a fixed cell, 3 runs (4 k-points): from 14 s (63 atoms, 4 steps) to 26 s (63 atoms, 10 steps) on 16 vCPUs (AMD EPYC), summing to 59 s.", "r²SCAN single point, 5 runs (63 atoms): from 16 s (4 k-points, spin-polarised) to 31 s (3×3×3 k-mesh) on 16 vCPUs (AMD EPYC), summing to 99 s.", "r²SCAN single point, 3 runs: from 5 s (8 atoms, 32 k-points) to 30 s (63 atoms, 4 k-points) on 4 vCPUs (AMD EPYC), summing to 45 s.", "Together these used 52 vCPU-minutes.", "Its runs, timed or not, include those on the perfect crystal, but not any shared ones behind its element's energy."]}}